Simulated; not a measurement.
{"material": "amorphous La₀.₆Ga₀.₄O₁.₅ on 4H-SiC", "family": "amorphous insulators on GaN and silicon carbide", "design": {"channel": "4H-SiC", "host": "La", "guest": "Ga", "share": 0.4, "nitrogen": 0}, "what": "one cell of amorphous La₀.₆Ga₀.₄O₁.₅", "formula": "Ga16La24O60", "method": "Quenched from the melt with the learned potential PET-MAD, which also gave the vibrations, and relaxed with its cell in r²SCAN (our DFT code). The gap with vibrations is from one snapshot, so its difference from the gap at rest is noisy. A gap is at Γ. It passes over one filled level for every 20 anions, and up to as many empty ones that are spread over fewer than ten atoms. The optical permittivity is from r²SCAN in VASP.", "check_against_measurements": {"summary": "Barriers for holes were compared with 18 photoemission values from three groups, mostly of simple oxides on GaN. A change of insulator within one group's values was 0.63 eV off, against 1.03 eV for predicting no change, but among the metal oxides alone it was hardly better than predicting no change. Barriers for electrons failed the same check (1.6 eV off, no better than no change), and oxynitrides, the interface's own dipole and the other properties are unchecked.", "properties": {"barrier for holes": {"bar": "missed, with an error in a change of 0.63 eV, where 0.5 was allowed and predicting no change gives 1.03", "least_change_taken_as_resolved": "0.65 eV"}}, "failed": {"barrier for electrons": "an error in a change of 1.63 eV, against a bar of 0.50 and 1.60 for predicting no change"}}, "known_limit": "Against 12 measured cases on GaN and SiC, ten of this method's conduction edges were within about 0.8 eV, as often high as low. MgO's was about 3 eV too low, and that of an oxide of Al and Ti 1.5 eV too high. So a change in the barrier for electrons between insulators was no better than predicting none.", "caveats": ["By our own rule, a cell is partly crystallised if its cations' strongest Bragg peak is over half a perfect crystal's. Glassy ones have 0.15 to 0.4 of it, and some lie between.", "The hybrid's gaps of these glasses can miss those of real films by about 2 eV either way. Silica's is 9.9 eV against a measured 8.9 (Afanas'ev and Stesmans, 2000), and MgO's barriers on GaN are 2.3 eV for holes and 0.1 for electrons, against a measured 1.2 and 2.8 (Supardan and colleagues, 2019)."], "quench_ps": 13.8, "partly_crystallised": false, "density_g_cm3": 5.6, "optical_permittivity_zz": 3.797, "gap_ev": {"r2scan": 3.643, "hse06": 4.65, "dielectric_dependent_pbe0": 5.507, "dielectric_dependent_pbe0_with_vibrations": 5.391}, "cations": {"Ga": {"anions_around": 4.188, "median_bond_angstrom": 1.859}, "La": {"anions_around": 6.25, "median_bond_angstrom": 2.465}}, "largest_force_left_ev_angstrom": 0.021, "structure_from_learned_potential": {"lattice_angstrom": [[11.676, 0.0, 0.0], [0.0, 11.676, 0.0], [0.0, 0.0, 11.676]], "sites_fractional": [["Ga", 0.817, 0.5196, 0.0236], ["Ga", 0.1718, 0.1787, 0.5908], ["Ga", 0.2848, 0.7915, 0.7818], ["La", 0.0804, 0.9782, 0.8332], ["La", 0.9983, 0.6238, 0.8589], ["O", 0.9552, 0.5121, 0.2935], ["O", 0.5583, 0.0396, 0.8782], ["Ga", 0.6883, 0.5379, 0.7908], ["O", 0.5365, 0.7288, 0.3201], ["O", 0.8088, 0.1027, 0.4481], ["O", 0.1693, 0.1991, 0.2192], ["O", 0.0323, 0.8722, 0.0787], ["O", 0.593, 0.6606, 0.7274], ["Ga", 0.2575, 0.2274, 0.0947], ["O", 0.3181, 0.6279, 0.7559], ["O", 0.1513, 0.7721, 0.877], ["O", 0.4259, 0.4321, 0.5613], ["O", 0.059, 0.1111, 0.9698], ["La", 0.0384, 0.3246, 0.3928], ["O", 0.8952, 0.3939, 0.5197], ["La", 0.9617, 0.6981, 0.2319], ["O", 0.9945, 0.7493, 0.6771], ["Ga", 0.8132, 0.2818, 0.1282], ["O", 0.1497, 0.7349, 0.3317], ["La", 0.349, 0.7783, 0.2855], ["O", 0.8759, 0.6685, 0.0285], ["La", 0.6838, 0.2072, 0.8542], ["La", 0.3734, 0.3596, 0.3694], ["O", 0.7204, 0.5998, 0.4585], ["O", 0.3362, 0.3346, 0.7752], ["O", 0.7566, 0.4324, 0.1425], ["O", 0.5238, 0.4715, 0.7995], ["O", 0.3059, 0.0982, 0.5984], ["La", 0.3978, 0.413, 0.9611], ["O", 0.2773, 0.9584, 0.8378], ["La", 0.7345, 0.4277, 0.35], ["La", 0.0254, 0.0756, 0.1531], ["La", 0.6172, 0.8661, 0.7654], ["O", 0.3505, 0.1334, 0.0101], ["O", 0.6273, 0.9967, 0.363], ["La", 0.0885, 0.821, 0.5144], ["O", 0.7411, 0.3866, 0.7532], ["O", 0.2615, 0.8401, 0.6285], ["O", 0.4551, 0.989, 0.1873], ["O", 0.1049, 0.5948, 0.526], ["Ga", 0.8738, 0.8534, 0.6903], ["Ga", 0.4646, 0.6337, 0.8257], ["La", 0.599, 0.6496, 0.1157], ["O", 0.4371, 0.7977, 0.8343], ["O", 0.7622, 0.7456, 0.2116], ["La", 0.0232, 0.2891, 0.8684], ["O", 0.5396, 0.2236, 0.7], ["O", 0.4716, 0.1754, 0.3696], ["Ga", 0.3607, 0.9523, 0.5752], ["O", 0.9463, 0.2673, 0.2117], ["O", 0.6701, 0.3203, 0.5108], ["O", 0.9193, 0.7634, 0.426], ["O", 0.4502, 0.6022, 0.9858], ["O", 0.6836, 0.549, 0.9503], ["La", 0.4256, 0.9226, 0.9994], ["La", 0.7187, 0.8067, 0.3944], ["La", 0.5205, 0.5986, 0.4921], ["O", 0.7444, 0.8469, 0.6042], ["O", 0.839, 0.8918, 0.8399], ["O", 0.3785, 0.3236, 0.1568], ["O", 0.2906, 0.8127, 0.0994], ["Ga", 0.474, 0.3663, 0.6942], ["La", 0.5199, 0.1865, 0.1371], ["La", 0.8959, 0.5975, 0.5622], ["La", 0.6089, 0.1352, 0.5311], ["O", 0.1882, 0.3358, 0.9974], ["O", 0.365, 0.9319, 0.4169], ["O", 0.9717, 0.9688, 0.6332], ["O", 0.6137, 0.8153, 0.0155], ["O", 0.8287, 0.2135, 0.9902], ["O", 0.5416, 0.4657, 0.3377], ["O", 0.5072, 0.9694, 0.6264], ["O", 0.3379, 0.6105, 0.4137], ["O", 0.8299, 0.6034, 0.7504], ["Ga", 0.1527, 0.7731, 0.0398], ["Ga", 0.7559, 0.0792, 0.3019], ["Ga", 0.788, 0.329, 0.6157], ["La", 0.805, 0.8628, 0.0412], ["O", 0.0699, 0.4601, 0.7693], ["O", 0.7063, 0.2135, 0.232], ["O", 0.8409, 0.9956, 0.2037], ["O", 0.1895, 0.4501, 0.3146], ["O", 0.0493, 0.142, 0.4927], ["O", 0.2017, 0.3182, 0.5203], ["Ga", 0.4692, 0.0208, 0.3371], ["Ga", 0.9152, 0.0983, 0.5643], ["O", 0.1104, 0.626, 0.0811], ["Ga", 0.1834, 0.5885, 0.3901], ["La", 0.3752, 0.1307, 0.7977], ["La", 0.0842, 0.4405, 0.1368], ["La", 0.2258, 0.4778, 0.6548], ["O", 0.9482, 0.4449, 0.9809], ["O", 0.1204, 0.1627, 0.7393], ["O", 0.5507, 0.2849, 0.9754], ["O", 0.8286, 0.1821, 0.67]]}, "structure_after_r2scan": {"lattice_angstrom": [[11.81, 0.183, -0.037], [0.183, 11.786, 0.032], [-0.037, 0.032, 11.526]], "sites_fractional": [["Ga", 0.8187, 0.5177, 0.0233], ["Ga", 0.1667, 0.1811, 0.59], ["Ga", 0.2823, 0.7937, 0.7826], ["La", 0.083, 0.9866, 0.8315], ["La", 0.9932, 0.6308, 0.861], ["O", 0.9713, 0.5143, 0.2915], ["O", 0.562, 0.0409, 0.885], ["Ga", 0.6861, 0.5353, 0.7871], ["O", 0.5347, 0.7224, 0.3147], ["O", 0.8133, 0.0895, 0.4445], ["O", 0.1749, 0.1995, 0.2213], ["O", 0.0282, 0.8722, 0.0806], ["O", 0.5889, 0.6597, 0.724], ["Ga", 0.2603, 0.2264, 0.0943], ["O", 0.3153, 0.6296, 0.7572], ["O", 0.1474, 0.7794, 0.8732], ["O", 0.4217, 0.4306, 0.5627], ["O", 0.0606, 0.1153, 0.9739], ["La", 0.0424, 0.3304, 0.3869], ["O", 0.8891, 0.3864, 0.5132], ["La", 0.959, 0.6995, 0.2331], ["O", 0.9808, 0.7456, 0.6762], ["Ga", 0.8172, 0.2831, 0.1282], ["O", 0.145, 0.7357, 0.3297], ["La", 0.3477, 0.7803, 0.2891], ["O", 0.8662, 0.668, 0.0314], ["La", 0.6862, 0.2084, 0.8537], ["La", 0.3752, 0.3472, 0.3747], ["O", 0.7175, 0.5924, 0.4615], ["O", 0.3415, 0.3339, 0.7794], ["O", 0.7637, 0.4349, 0.1472], ["O", 0.5234, 0.4719, 0.7975], ["O", 0.299, 0.0986, 0.6005], ["La", 0.4032, 0.4144, 0.9644], ["O", 0.2774, 0.9617, 0.8394], ["La", 0.7252, 0.4184, 0.3514], ["La", 0.0329, 0.0753, 0.1589], ["La", 0.6157, 0.8618, 0.7751], ["O", 0.3526, 0.1306, 0.0095], ["O", 0.6339, 0.994, 0.3562], ["La", 0.0836, 0.8093, 0.5195], ["O", 0.7372, 0.3849, 0.7452], ["O", 0.2562, 0.8456, 0.6281], ["O", 0.4547, 0.9844, 0.1883], ["O", 0.1049, 0.5922, 0.5257], ["Ga", 0.8705, 0.8624, 0.6874], ["Ga", 0.4623, 0.6335, 0.8238], ["La", 0.6062, 0.6558, 0.1095], ["O", 0.433, 0.7962, 0.8347], ["O", 0.762, 0.7591, 0.2148], ["La", 0.022, 0.2949, 0.8711], ["O", 0.543, 0.2223, 0.6981], ["O", 0.4759, 0.168, 0.3738], ["Ga", 0.3569, 0.9541, 0.5795], ["O", 0.947, 0.2628, 0.2152], ["O", 0.6695, 0.302, 0.5049], ["O", 0.9117, 0.7563, 0.4296], ["O", 0.4538, 0.6022, 0.9869], ["O", 0.685, 0.542, 0.9485], ["La", 0.42, 0.9229, 0.0008], ["La", 0.7123, 0.7995, 0.3994], ["La", 0.5159, 0.5922, 0.4925], ["O", 0.7367, 0.874, 0.6074], ["O", 0.8409, 0.8931, 0.8409], ["O", 0.3811, 0.3169, 0.1575], ["O", 0.2852, 0.8175, 0.0998], ["Ga", 0.4755, 0.3641, 0.6954], ["La", 0.5215, 0.1778, 0.1349], ["La", 0.8955, 0.5869, 0.5646], ["La", 0.6213, 0.1165, 0.5379], ["O", 0.1922, 0.3369, 0.9965], ["O", 0.3777, 0.9284, 0.422], ["O", 0.9757, 0.9674, 0.632], ["O", 0.6174, 0.816, 0.0029], ["O", 0.8337, 0.2332, 0.9811], ["O", 0.536, 0.4578, 0.3436], ["O", 0.4979, 0.9748, 0.6418], ["O", 0.3341, 0.6238, 0.4215], ["O", 0.8249, 0.6008, 0.7514], ["Ga", 0.1507, 0.7776, 0.0383], ["Ga", 0.7588, 0.0787, 0.2971], ["Ga", 0.7852, 0.3211, 0.6102], ["La", 0.806, 0.8693, 0.0411], ["O", 0.0656, 0.4688, 0.7665], ["O", 0.7074, 0.2143, 0.2258], ["O", 0.8446, 0.0083, 0.1892], ["O", 0.2015, 0.4538, 0.3139], ["O", 0.0473, 0.1472, 0.4889], ["O", 0.1996, 0.3194, 0.5231], ["Ga", 0.4746, 0.0165, 0.339], ["Ga", 0.9192, 0.0978, 0.5607], ["O", 0.1101, 0.6316, 0.0737], ["Ga", 0.1858, 0.5901, 0.3894], ["La", 0.384, 0.1296, 0.7951], ["La", 0.0958, 0.4501, 0.1334], ["La", 0.2258, 0.4772, 0.6595], ["O", 0.9542, 0.4519, 0.9836], ["O", 0.1087, 0.169, 0.7369], ["O", 0.5517, 0.2828, 0.9756], ["O", 0.8253, 0.1751, 0.6671]]}, "run_times": ["r²SCAN and HSE06 on the channel's crystal in our DFT code (8 atoms): 8 s on 16 vCPUs (Intel Xeon).", "melt, quench and vibrations of the glass with PET-MAD, 6 runs (100 atoms): 925 to 2,149 s each on 4 vCPUs (AMD EPYC, Intel Xeon).", "r²SCAN relaxation of the glass in our DFT code, 6 runs (100 atoms): 144 to 600 s each on 16 vCPUs (AMD EPYC).", "levels of the glass in our DFT code, once with HSE06 and twice with dielectric-dependent PBE0, 6 runs (100 atoms): 343 to 1,923 s each on 16 vCPUs (AMD EPYC, Intel Xeon).", "melt and quench of the insulator on the channel with PET-MAD, 10 runs (275 atoms): 836 to 1,544 s each on 16 vCPUs (AMD EPYC, Intel Xeon).", "r²SCAN relaxation of the stack in our DFT code, 10 runs (371 atoms): 251 to 523 s each on 16 vCPUs (AMD EPYC, Intel Xeon)."]}